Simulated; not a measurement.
{"formula": "FePd5Se", "space_group": "P4/mmm", "property": "altermagnetism and spin splitting", "method": {"name": "r²SCAN", "program": "dft", "known_error": "Its classing of a given order agreed with a second analysis for all 137 antiferromagnets in our tests, so it is as sure as the calculated order and structure."}, "notes": ["The remaining notes are on the crystal's structure and ground state.", "r²SCAN can give a metal moments that are too large, or that the real one lacks, and can choose the wrong order."], "values": {"is_altermagnet": false, "largest_spin_moment_within_a_sphere_μB": 3.64}, "structure": {"cell": {"a": 3.95, "c": 7.051}, "sites": [["Fe", "1a", 0, 0, 0], ["Pd", "1c", 0.5, 0.5, 0], ["Pd", "4i", 0, 0.5, 0.2669], ["Se", "1d", 0.5, 0.5, 0.5]], "relaxed_in": "r²SCAN", "starting_structure": "a calculated one from the Alexandria database"}, "ground_state": {"method": "r²SCAN", "program": "dft", "energy_above_hull_meV_per_atom": 29, "magnetic_order": "antiferromagnetic"}, "notes_on_the_results": {"notes": ["In the calculated order, spins are parallel out to 5.59 Å, and opposed in all of the Fe–Fe pairs at 7.05 Å and in none at 7.90 Å. The real crystal's pattern can be another.", "It isn't an altermagnet, since a translation takes one spin's atoms to the other's, which makes the two spins' bands the same at every k-point. None of the orders that were searched is one."]}}